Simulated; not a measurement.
{"material": "amorphous Si₆₉Ca₃₁ oxynitride with 10% N", "family": "silicate glasses and oxynitrides", "design": {"base": "Si", "second": "Ca", "second_percent": 31, "third": null, "third_percent": 0, "fourth": null, "fourth_percent": 0, "nitrogen": 10}, "nominal_atomic_percent": {"Ca": 11.88, "N": 6.17, "O": 55.51, "Si": 26.44}, "method": "The learned potential PET-MAD-S 1.6 cooled 6 melts of about 98 atoms (starting temperature 3500 to 4300 K) at 77 to 95 K/ps, with its pressure corrected to DFT's, to 45% of their starting temperature, and then to 300 K in a few ps. r²SCAN+rVV10 then relaxed each glass's atoms and volume at 0 K. Springs kept the hot anions from pairing. So fast a quench leaves more disorder than a real glass has, and the composition may really crystallise or unmix. VASP then calculated the cells in r²SCAN+rVV10 at one k-point, without spin. A cell counts as relaxed if no force is over 0.15 eV/Å. A learned potential proposes how the ions follow a strain or a field, and directions in which it slides are pinned. That can leave one cell's modulus a fifth too high. The moduli are Voigt's averages, an upper bound. Neighbours are counted within 1.32 times the cation's usual distance to its three nearest anions, and their means are over the cations. The mean bond length averages each kind of bond's median. The formation energy is from the elements' crystals and molecules, whose runs had their own cutoff and k-meshes, with no correction. The electrons' responses are plain r²SCAN's. The spectrum is of independent electrons on a finer mesh, with the empty bands raised by HSE06's shift. Tauc's line is fitted where α is 30,000 to 200,000 per cm, and no gap is given where it ends well below the cells' lowest transitions. The index is at 633 nm, from ε∞ in a finite field, with that spectrum's dispersion.", "check_against_measurements": {"summary": "Against measurements on dense films and bulk glasses of oxides and oxynitrides, this method's mean error, and its root-mean-square error in a change, were: density 1% low and 5% (45 cases); Young's modulus 18% low and 21% (29 cases); index 1% high and 3% (34 cases); dielectric constant κ 3% low and 37% (76 cases); Tauc gap 13% low and 23% (31 cases, and 1 with no value). Over amorphous materials of all sorts, they were 1% high and 2% for 50 bond lengths, and 1% high and 13% for 53 coordination numbers. No formation energy or thermal conductivity was compared.", "properties": {"density": {"bar": "met", "least_change_taken_as_resolved": "12%"}, "Young's modulus": {"bar": "missed, with an error in a change of 21% (23% among films), against a bar of 11% and 64% for predicting no change", "least_change_taken_as_resolved": "26%"}, "refractive index": {"bar": "missed, with an error in a change of 4.1% among films, against a bar of 3.5% and 19% for predicting no change", "least_change_taken_as_resolved": "7%"}, "dielectric constant κ": {"bar": "missed, with an error in a change of 37% (45% among films), against a bar of 15% and 90% for predicting no change", "least_change_taken_as_resolved": "45%"}, "Tauc gap": {"bar": "missed, with an error in a change of 23%, against a bar of 9% and 39% for predicting no change", "least_change_taken_as_resolved": "26%"}, "mean bond length": {"bar": "missed, with an error in a change of 2.7% among films, against a bar of 2% and 22% for predicting no change", "least_change_taken_as_resolved": "4%"}, "mean coordination number": {"bar": "missed, with an error in a change of 13% (15% among films), against a bar of 10% and 69% for predicting no change", "least_change_taken_as_resolved": "17%"}}}, "density_g_per_cm3": {"mean": 2.704, "standard_error": 0.027, "cells": 6}, "youngs_modulus_gpa": {"mean": 79.893, "standard_error": 3.031, "cells": 6}, "refractive_index": {"mean": 1.631, "standard_error": 0.006, "cells": 4}, "static_dielectric_constant": {"mean": 7.501, "standard_error": 0.211, "cells": 4}, "tauc_gap_ev": {"mean": 5.942, "standard_error": 0.101, "cells": 4}, "mean_coordination": {"mean": 4.664, "standard_error": 0.018, "cells": 6}, "mean_bond_length_angstrom": {"mean": 1.951, "standard_error": 0.005, "cells": 6}, "formation_energy_ev_per_atom": {"mean": -2.903, "standard_error": 0.005, "cells": 6}, "reuss_lower_bound_on_youngs_modulus_gpa": 73.041, "neighbours": {"Ca": {"N": {"number": 0.543, "median_distance_angstrom": 2.538}, "O": {"number": 5.543, "median_distance_angstrom": 2.393}}, "N": {"Ca": {"number": 1.056, "median_distance_angstrom": 2.538}, "Si": {"number": 2.306, "median_distance_angstrom": 1.68}}, "O": {"Ca": {"number": 1.183, "median_distance_angstrom": 2.393}, "Si": {"number": 1.662, "median_distance_angstrom": 1.636}}, "Si": {"N": {"number": 0.532, "median_distance_angstrom": 1.68}, "O": {"number": 3.494, "median_distance_angstrom": 1.636}}}, "spectrum": {"note": "Near and below the gap it includes the defect states that so fast a quench leaves.", "photon_energy_ev": [4.9, 5.4, 5.9, 6.4, 6.9, 7.4, 7.9, 8.4, 8.9], "epsilon_2": [0.002, 0.009, 0.035, 0.106, 0.223, 0.454, 0.759, 1.142, 1.605]}, "notes_on_the_results": {"remarks": ["HSE06's highest filled and lowest empty levels at Γ, which may be a defect's, lie 5.31, 4.78, 4.79, 4.82 eV apart in the cells. It puts the six levels on each side of the gap 1.08 eV further apart, on average, than r²SCAN does.", "Tauc's line is fitted to the cells' mean r²SCAN spectrum of independent electrons, raised by that much, where α is 30,000 to 200,000 cm⁻¹. α first reaches 10,000 cm⁻¹ at 6.10 eV and 100,000 cm⁻¹ at 7.55 eV.", "The cells' own indices are 1.649, 1.620, 1.626, 1.630, and those cells' mean density is 2.700 g/cm³."]}, "run_times": ["melt and quench on the learned potential PET-MAD-S 1.6 (with VASP's single points, to correct its pressure), 6 runs (97 to 99 atoms): 5,575 to 8,049 s each on 4 vCPUs (AMD EPYC).", "r²SCAN+rVV10 relaxation in VASP, 6 runs (97 to 99 atoms): 322 to 678 s each on 16 vCPUs (AMD EPYC, Intel Xeon).", "r²SCAN response to a field in VASP, 4 runs (97 to 99 atoms): 1,459 to 1,830 s each on 16 vCPUs (AMD EPYC).", "r²SCAN+rVV10 force constants in VASP, 4 runs (97 to 99 atoms): 632 to 898 s each on 16 vCPUs (AMD EPYC).", "r²SCAN+rVV10 elastic constants in VASP, 6 runs (97 to 99 atoms): 748 to 2,050 s each on 16 vCPUs (AMD EPYC, Intel Xeon).", "HSE06 levels in VASP, 4 runs (97 to 99 atoms): 143 to 193 s each on 16 vCPUs (AMD EPYC).", "r²SCAN optical spectrum in VASP, 4 runs (97 to 99 atoms): 381 to 610 s each on 16 vCPUs (AMD EPYC, Intel Xeon).", "r²SCAN response to a field in VASP (again, by damped steps, as the Born charges had missed their sum rule) (99 atoms): 2,820 s on 16 vCPUs (AMD EPYC)."]}